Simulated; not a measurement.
{"formula": "BaNb2F12", "space_group": "P1", "property": "Bader charges", "method": {"name": "r²SCAN, with Bader's analysis of the density", "program": "our DFT code", "known_error": "In our tests on over 100 crystals, our DFT code's and VASP's mean charges of an element differed by 0.01 e in the median, and by about 0.3 e at most, in perchlorates, where our DFT code's match a calculation with all the electrons."}, "notes": ["Sites are numbered by element in the order of the structure's list, and are given only where an element's atoms differ by 0.05 e or more.", "A Bader charge is not an oxidation state: in a salt it's usually smaller, and in an alloy it also counts how the atoms share the space.", "Our own script averages the atoms' charges, and gives any maximum of the density on a bond between two like atoms of a non-metal or metalloid to those atoms.", "The remaining notes are on the crystal's structure and ground state.", "The gap of a halide in r²SCAN is typically 25 to 35% too narrow, by our tests."], "caution": "The crystal's structure or ground state is in some doubt; see the notes after the results.", "structure": {"cell": {"a": 5.683, "b": 5.68, "c": 8.769, "alpha": 79.09, "beta": 85.63, "gamma": 62.79}, "sites": [["Ba", "1a", 0, 0, 0], ["Nb", "1a", 0.3573, 0.2681, 0.2209], ["Nb", "1a", 0.3333, 0.4605, 0.6364], ["F", "1a", 0.0032, 0.7093, 0.5547], ["F", "1a", 0.124, 0.1261, 0.2978], ["F", "1a", 0.2249, 0.6231, 0.261], ["F", "1a", 0.6496, 0.1953, 0.751], ["F", "1a", 0.4478, 1.0128, 0.0743], ["F", "1a", 0.279, 0.6889, 0.7812], ["F", "1a", 0.3731, 0.2385, 0.4745], ["F", "1a", 0.547, 0.4095, 0.0618], ["F", "1a", 0.5361, 0.5908, 0.5058], ["F", "1a", 0.7065, 0.0223, 0.2833], ["F", "1a", 1.1684, 0.2578, 0.7583], ["F", "1a", 1.0705, 0.4709, 0.0599]], "relaxed_in": "r²SCAN", "starting_structure": "a calculated one from the Open Quantum Materials Database"}, "values": {"mean_charges_e": {"Ba": 1.8, "Nb": 3.15, "F": -0.67}, "charges_of_unlike_sites_e": {"F1": -0.61, "F2": -0.63, "F3": -0.66, "F4": -0.7, "F5": -0.72, "F6": -0.67, "F7": -0.71, "F8": -0.72, "F9": -0.62, "F10": -0.64, "F11": -0.7, "F12": -0.73}, "mean_basin_volumes_Å3": {"Ba": 24.1, "Nb": 8.6, "F": 15.4}}, "ground_state": {"method": "r²SCAN", "program": "our DFT code", "energy_above_hull_meV_per_atom": 26, "magnetic_order": "none"}, "notes_on_the_results": {"notes": ["The basins leave out 8% of the cell, where the density is under 0.001 electrons per bohr³.", "The remaining notes are on the crystal's structure and ground state.", "The crystal's relaxation moved far from the starting structure."]}, "run_times": {"this_property": ["Our DFT code, r²SCAN single point with Bader charges (15 atoms, 168 k-points): 22 s on 16 vCPUs (AMD EPYC)."]}}